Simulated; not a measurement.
{"formula": "LiMo3O4(PO4)3", "space_group": "P-1", "property": "orbital make-up of the electronic states", "method": {"name": "r²SCAN+U (U = 2.7 eV on Mo), with Löwdin's projections of the states", "program": "our DFT code", "known_error": "In our tests on eleven compounds of Cr to Ni, VASP's U, which acts on other orbitals than our DFT code's, gave the d states 1 to 9 points more of the valence edge, in one made the lowest empty state another band's, and moved the d states' centre up by up to 0.4 eV and the anion's p down by up to 0.6 in the five where those were compared, while another choice of orbitals often changes a share by 10 to 60% of itself."}, "notes": ["Our DFT code projects the states on free atoms' orbitals, made orthogonal by Löwdin's method, and our own script averages over energy, so counts and shares are approximate.", "A shell's centre is the mean energy of the middle 80% of its filled states, over all its element's atoms, and its marks are the means around their 10% and 90% points. Its count includes its share of the bonds, so a formally empty shell has one too.", "What a shell has below the lowest energy that is counted, as in the 2s bands of N, O and F, is left out, so its count can be short.", "Energies are from the valence-band top, and states are counted down to −12 eV. A shell may have gaps between its marks, so its centre is a mean and needn't be a level. Weight in a distant band can pull a mark far out, and the centre too.", "The U lowers the filled states of the shell that it acts on and raises the empty ones, so these figures depend on its size.", "The shares of the highest filled and the lowest empty state are means over any states that are degenerate with them. Those within 0.3 eV can differ, since a flatter band nearby can outweigh that state.", "The rest of the states lies in shells that aren't named, such as most elements' outer s, or in no orbital, as between the atoms. Most metals' empty p shells aren't projected on, so their neighbours' counts and shares take in part of that weight.", "The remaining notes are on the crystal's structure and ground state.", "The gap in r²SCAN+U may be too narrow, but a U on Mo or W can also open a gap in a crystal that is really a metal.", "r²SCAN+U can choose the wrong magnetic order, or give one to a crystal that really has none.", "A U can give moments to a compound with one d electron that really has none, as it does the metal SrVO₃, and VO₂, whose ions really pair."], "caution": "The crystal's structure or ground state is in some doubt; see the notes after the results.", "values": {"filled_shells": {"Mo 4d": {"electrons_per_atom": 3.5, "centre_eV": -5.06, "lower_mark_eV": -7.8, "upper_mark_eV": -1.6}, "P 3p": {"electrons_per_atom": 1.0, "centre_eV": -6.48, "lower_mark_eV": -7.7, "upper_mark_eV": -3.5}, "O 2p": {"electrons_per_atom": 4.9, "centre_eV": -4.08, "lower_mark_eV": -7.5, "upper_mark_eV": -1.9}}, "shares_within_0.3_eV_of_the_valence_band_top_percent": {"O 2p": 48, "Mo 4d": 48, "P 3p": 1, "the rest": 3}, "shares_within_0.3_eV_of_the_conduction_band_bottom_percent": {"Mo 4d": 65, "O 2p": 29, "P 3p": 1, "the rest": 6}, "shares_of_the_highest_filled_state_percent": {"O 2p": 50, "Mo 4d": 46, "P 3p": 1, "the rest": 3}, "shares_of_the_lowest_empty_state_percent": {"Mo 4d": 65, "O 2p": 28, "P 3p": 1, "the rest": 7}}, "structure": {"cell": {"a": 6.382, "b": 7.738, "c": 12.541, "alpha": 79.67, "beta": 77.46, "gamma": 81.34}, "sites": [["Li", "2i", 0.0844, 0.3423, 0.3224], ["Mo", "2i", 0.0923, 0.2597, 0.8376], ["Mo", "2i", 0.2949, 0.7899, 0.4702], ["Mo", "2i", 0.4627, 0.8068, 0.8463], ["P", "2i", 0.0587, 0.1539, 0.1112], ["P", "2i", 0.1901, 0.161, 0.5704], ["P", "2i", 0.446, 0.5131, 0.6871], ["O", "2i", 0.0264, 0.2453, 0.4956], ["O", "2i", 0.0682, 0.9558, 0.1107], ["O", "2i", 0.0968, 0.5671, 0.1721], ["O", "2i", 0.1133, 0.2145, 0.6845], ["O", "2i", 0.1245, 0.2512, 0.9945], ["O", "2i", 0.1661, 0.7676, 0.8328], ["O", "2i", 0.2141, 0.9593, 0.5851], ["O", "2i", 0.2168, 0.1881, 0.1816], ["O", "2i", 0.2676, 0.6005, 0.6245], ["O", "2i", 0.3034, 0.9574, 0.3656], ["O", "2i", 0.3525, 0.3893, 0.7909], ["O", "2i", 0.3628, 0.5845, 0.3843], ["O", "2i", 0.3748, 0.0293, 0.8437], ["O", "2i", 0.4003, 0.2356, 0.512], ["O", "2i", 0.4357, 0.7163, 0.9788], ["O", "2i", 0.449, 0.3457, 0.2727]], "relaxed_in": "r²SCAN+U (U = 2.7 eV on Mo)", "starting_structure": "a measured one from the Crystallography Open Database"}, "ground_state": {"method": "r²SCAN+U", "program": "our DFT code", "energy_above_hull_meV_per_atom": 15, "magnetic_order": "ferrimagnetic"}, "notes_on_the_results": {"notes": ["The remaining notes are on the crystal's structure and ground state.", "Its opposed Mo moments are equal, as in an antiferromagnet, and it counts as ferrimagnetic only because no symmetry relates their sites.", "The electrons with a U may settle in several states, and this is the lowest that a search found in this cell."]}, "run_times": {"this_property": ["Our DFT code, r²SCAN+U single point with density of states (46 atoms, 48 k-points, 360-point k-mesh for the density of states, spin-polarised): 6.8 min on 16 vCPUs (AMD EPYC)."]}}